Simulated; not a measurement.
{"formula": "SrMnF4", "space_group": "I4_1/a", "property": "dielectric response", "method": {"name": "r²SCAN+U (U = 1.7 eV on Mn) finite displacements for the vibrations and the Born charges, by forces and Berry phases, and HSE06 perturbation theory for the electronic permittivity, at 0 K, in its magnetic order", "program": "dft", "known_error": "In our tests of this method on magnetic insulators in which HSE06 gave a value, most of them with a U, the electronic permittivity was typically 5% from the measured one (12 crystals, whose mean errors reached 10%), and the static one typically 7% (15, many measured at room temperature, whose mean errors reached 21%)."}, "notes": ["Perturbation theory here doesn't take r²SCAN with spin, so the electronic permittivity is HSE06's, on the same structure.", "The indices and the reflectance, at normal incidence, hold well below the gap and above the vibrations, and the polarisability is by Clausius and Mossotti's relation. A single permittivity is a mean over directions, and the single index and the reflectance follow from the mean electronic permittivity. The principal indices are listed lowest first, and the birefringence is their spread.", "Tensors have x along a and y in the plane of a and b, and a Born tensor is that of the atom at its site's listed position, with a row for each direction of the field.", "The listed frequencies are harmonic, at Γ and transverse, with each degenerate set given once. Stability away from Γ wasn't calculated.", "The remaining notes are on the crystal's structure and ground state.", "In our tests on five chlorides and bromides, the gap in r²SCAN with a U was up to 1.5 eV too narrow. We have tested no fluoride, whose gap may be several eV too narrow.", "r²SCAN+U can choose the wrong magnetic order, or give one to a crystal that really has none."], "caution": "Some of these results are doubtful; see the notes after them.", "values": {"static_permittivity": null, "electronic_permittivity": 2.18, "ionic_permittivity": null, "refractive_index": 1.48, "principal_refractive_indices": [1.474, 1.477, 1.477], "birefringence": 0.003, "reflectance_below_the_gap": 0.037, "electronic_polarisability_Å3_per_formula_unit": 5.93, "static_permittivity_tensor": null, "electronic_permittivity_tensor": [[2.18, 0, 0], [0, 2.18, 0], [0, 0, 2.17]], "born_charges_e": [{"site": "Sr", "mean": 2.44, "tensor": [[2.44, -0.03, 0], [0.03, 2.44, 0], [0, 0, 2.43]]}, {"site": "Mn", "mean": 2.24, "tensor": [[2.27, 0.02, 0], [-0.02, 2.27, 0], [0, 0, 2.18]]}, {"site": "F", "mean": -1.17, "tensor": [[-1.14, 0.2, -0.03], [0.2, -1.21, 0.18], [-0.02, 0.19, -1.15]]}], "infrared_active_frequencies_cm-1": [44, 64, 160, 187, 248, 279, 365, 370], "permittivity_that_each_adds": null, "other_optical_frequencies_cm-1": [43, 113, 126, 148, 152, 167, 202, 223, 234, 277, 286, 341, 385, 397, 419, 420], "highest_polar_longitudinal_frequency_cm-1": 476}, "structure": {"origin_choice": 2, "cell": {"a": 5.546, "c": 11.447}, "sites": [["Sr", "4a", 0, 0.25, 0.125], ["Mn", "4b", 0, 0.25, 0.625], ["F", "16f", 0.1912, 0.004, 0.7203]], "relaxed_in": "r²SCAN+U (U = 1.7 eV on Mn)", "starting_structure": "a calculated one from the Alexandria database"}, "ground_state": {"method": "r²SCAN+U", "program": "dft", "energy_above_hull_meV_per_atom": 30, "magnetic_order": "antiferromagnetic"}, "notes_on_the_results": {"notes": ["The static permittivity is too unsure to count as a result. It rests on a polar vibration so soft, at 44 cm⁻¹, that a small error in the forces would change it by more than a fifth. As calculated, the static permittivity would be 29.2 in the plane of a and b and 14.5 along c, with a mean of 24.3. The polar vibrations' mean frequency, weighted by what each adds and taken over inverse squares, is only roughly 49 cm⁻¹.", "The lowest optical vibration's kinetic energy is 49% Mn and 43% F, and the highest one's 100% F.", "The structure's symmetry forbids piezoelectricity.", "For comparison, the crystal was relaxed again and calculated wholly in PBEsol, with a U of 3.9 eV on Mn. Its volume there is 0.6% smaller. Its gap on the k-mesh is then 4.59 eV. That gives a mean electronic permittivity of 2.37 and no firm static one, with the lowest vibration at 45 cm⁻¹. That relaxation, and any run in PBEsol with phonons or Berry phases, count in this record's times, but not in its values."]}, "run_times": {"this_property": ["r²SCAN+U finite-difference Γ-point phonons with their ground state (12 atoms, 4×4×4 k-mesh, spin-polarised): 1.8 min on 16 vCPUs (AMD EPYC).", "r²SCAN+U single point with Berry-phase polarisation, 11 runs (12 atoms, 4×4×4 k-mesh, spin-polarised): 15 to 28 s each on 4 vCPUs (AMD EPYC), summing to 4.5 min.", "HSE06 single point (12 atoms, 16 k-points, spin-polarised): 16 s on 16 vCPUs (AMD EPYC).", "HSE06 DFPT permittivity and Born charges with their ground state (12 atoms, 16 k-points, further k-points of its own for the field's response, spin-polarised): 2.2 min on 16 vCPUs (AMD EPYC).", "PBEsol+U single point, 2 runs (12 atoms, spin-polarised): 11 s (4×4×4 k-mesh) and 31 s (245 k-points) on 4 vCPUs (AMD EPYC).", "PBEsol+U relaxation (12 atoms, 4×4×4 k-mesh, spin-polarised, 5 steps): 17 s on 4 vCPUs (AMD EPYC).", "PBEsol+U single point with band energies (12 atoms, 245 k-points, bands at 50 k-points, spin-polarised): 9 s on 16 vCPUs (AMD EPYC).", "PBEsol+U single point with band energies (12 atoms, 245 k-points, bands at 7 k-points, spin-polarised): 20 s on 4 vCPUs (AMD EPYC).", "PBEsol+U DFPT Γ-point phonons, permittivity and Born charges with their ground state (12 atoms, 4×4×4 k-mesh, further k-points of its own for the field's response, spin-polarised): 49 s on 16 vCPUs (AMD EPYC).", "Together these used 1.8 vCPU-hours."]}}